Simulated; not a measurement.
{"formula": "CsV3F9", "space_group": "P6/mmm", "property": "Bader charges", "method": {"name": "r²SCAN+U (U = 1 eV on V), with Bader's analysis of the density", "program": "our DFT code", "known_error": "In our tests on over 100 crystals, our DFT code's and VASP's mean charges of an element differed by 0.01 e in the median, and by about 0.3 e at most, in perchlorates, where our DFT code's match a calculation with all the electrons."}, "notes": ["A Bader charge is not an oxidation state: in a salt it's usually smaller, and in an alloy it also counts how the atoms share the space.", "Our own script averages the atoms' charges, and gives any maximum of the density on a bond between two like atoms of a non-metal or metalloid to those atoms.", "Electrons between the atoms, as in an electride, count as an atom's unless the density has a maximum there.", "The remaining notes are on the crystal's structure and ground state.", "r²SCAN+U can choose the wrong magnetic order, or give one to a crystal that really has none."], "caution": "The crystal's structure or ground state is in some doubt; see the notes after the results.", "structure": {"cell": {"a": 7.543, "c": 3.92}, "sites": [["Cs", "1a", 0, 0, 0], ["V", "3g", 0.5, 0, 0.5], ["F", "3f", 0.5, 0, 0], ["F", "6m", 0.2031, 0.4062, 0.5]], "relaxed_in": "r²SCAN+U (U = 1 eV on V)", "starting_structure": "a calculated one from the Alexandria database"}, "values": {"mean_charges_e": {"Cs": 0.94, "V": 2.0, "F": -0.77}, "mean_basin_volumes_Å3": {"Cs": 34.7, "V": 8.5, "F": 14.7}}, "ground_state": {"method": "r²SCAN+U", "program": "our DFT code", "energy_above_hull_meV_per_atom": 0, "magnetic_order": "ferromagnetic"}, "notes_on_the_results": {"notes": ["The remaining notes are on the crystal's structure and ground state.", "The crystal comes out as a metal with its U, which suits insulators: a U favours moments, and an order of charges or orbitals that would open a gap can be missed."]}, "run_times": {"this_property": ["Our DFT code, r²SCAN+U single point with Bader charges (13 atoms, 784 k-points, spin-polarised): 53 s on 16 vCPUs (Intel Xeon)."]}}